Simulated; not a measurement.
{"formula": "CaLa3Bi4", "space_group": "Pm-3m", "property": "Bader charges", "method": {"name": "r²SCAN+rVV10, with Bader's analysis of the density", "program": "our DFT code", "known_error": "In our tests on over 100 crystals, our DFT code's and VASP's mean charges of an element differed by 0.01 e in the median, and by about 0.3 e at most, in perchlorates, where our DFT code's match a calculation with all the electrons."}, "notes": ["A Bader charge is not an oxidation state: in a salt it's usually smaller, and in an alloy it also counts how the atoms share the space.", "Our own script averages the atoms' charges, and gives any maximum of the density on a bond between two like atoms of a non-metal or metalloid to those atoms.", "Electrons between the atoms, as in an electride, count as an atom's unless the density has a maximum there.", "The values leave out spin–orbit coupling."], "caution": "The crystal's structure or ground state is in some doubt; see the notes after the results.", "structure": {"cell": {"a": 6.596}, "sites": [["Ca", "1a", 0, 0, 0], ["La", "3c", 0, 0.5, 0.5], ["Bi", "1b", 0.5, 0.5, 0.5], ["Bi", "3d", 0.5, 0, 0]], "relaxed_in": "r²SCAN+rVV10", "starting_structure": "a calculated one from the Alexandria database"}, "values": {"mean_charges_e": {"Ca": 1.4, "La": 1.54, "Bi": -1.51}, "mean_basin_volumes_Å3": {"Ca": 15.9, "La": 25.2, "Bi": 48.9}}, "ground_state": {"method": "r²SCAN+rVV10", "program": "our DFT code", "energy_above_hull_meV_per_atom": 65, "magnetic_order": "none"}, "notes_on_the_results": {"notes": ["The remaining notes are on the crystal's structure and ground state.", "Spin–orbit coupling takes the ground state's density of states at the Fermi level from 0.57 to 0.37 per eV per atom. So large a change may come from a sharp peak, and is then unreliable."]}, "run_times": {"this_property": ["Our DFT code, r²SCAN+rVV10 single point with Bader charges (8 atoms, 500 k-points): 22 s on 4 vCPUs (AMD EPYC)."]}}